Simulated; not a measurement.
{"formula": "CePO4", "space_group": "P2_1/c", "property": "the elastic constants, and the bulk, shear and Young's moduli", "method": {"name": "small strains, starting from the crystal as relaxed in RPBE", "program": "our DFT code", "run_in": "RPBE", "as_run": ["Our DFT code strained the relaxed crystal, in RPBE."], "by_quantity": ["bulk modulus: RPBE, Hill's mean"], "in_general": "The cell is strained slightly along each independent direction, its atoms are relaxed, and the elastic constants are read from the stresses, in the ground state's own method and magnetic order. The moduli are Hill's means for a dense polycrystal at 0 K. They say how a perfect crystal gives at first, and nothing of when it yields or breaks. Our DFT code, VASP or ABINIT gives the forces and stresses, and our own scripts fit the constants to them. Outside our DFT code they also relax the atoms, and they correct VASP's stress for its cutoff.", "caveats": ["A shear can turn the partly filled f orbitals, and so soften the crystal far more here than it really does, or even make it seem unstable."]}, "notes": ["Our DFT code strained the relaxed crystal, in RPBE.", "A shear can turn the partly filled f orbitals, and so soften the crystal far more here than it really does, or even make it seem unstable."], "values": {"bulk_modulus_in_GPa": 85, "shear_modulus_in_GPa": 39, "Young's_modulus_in_GPa": 102}, "structure": {"cell": {"a": 6.553, "b": 7.194, "c": 8.359, "beta": 125.19}, "sites": [["Ce", "4e", 0.1942, 0.158, 0.2924], ["P", "4e", 0.3043, 0.6598, 0.1959], ["O", "4e", 0.1161, 0.6733, 0.6194], ["O", "4e", 0.1864, 0.5048, 0.2493], ["O", "4e", 0.3377, 0.5993, 0.0325], ["O", "4e", 0.4244, 0.2096, 0.1302]], "relaxed_in": "RPBE", "starting_structure": "a measured one from the Crystallography Open Database"}, "notes_on_the_results": {"notes": ["Elastic constants in GPa (atoms relaxed under strains of about 1%, x along a and y in the plane of a and b): C₁₁ = 203, C₁₂ = 67.2, C₁₃ = 66.9, C₂₂ = 138, C₂₃ = 59.1, C₃₃ = 96.1, C₄₄ = 40.4, C₅₅ = 43.4, C₆₆ = 40.4, C₁₅ = −1.7, C₂₅ = −12.4, C₃₅ = −12.3, C₄₆ = −6.4.", "A polycrystal, by Hill's mean: bulk modulus 85.5 GPa, shear modulus 39.3 GPa, Young's modulus 102 GPa, Poisson's ratio 0.30."]}, "run_times": {"this_calculation": ["Our DFT code, RPBE relaxation in a fixed cell for the elastic constants, 9 runs (24 atoms, 8×8×8 k-mesh, spin-polarised): from 7.4 min (1 step) to 31 min (6 steps) on 16 vCPUs, summing to 2.5 h."]}}